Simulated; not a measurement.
{"material": "amorphous Ge₂₉Te₇₁", "family": "infrared chalcogenide glasses", "design": {"base": "Te", "second": "Ge", "second_percent": 29, "third": null, "third_percent": 0, "fourth": null, "fourth_percent": 0}, "nominal_atomic_percent": {"Ge": 29.0, "Te": 71.0}, "method": "One cell of this glass, which learned potentials quenched from the melt and DFT then relaxed. One cell's values scatter about the glass's. The melts were cooled under a load, which was chosen to bring six trial glasses near their measured densities. So fast a quench leaves more disorder than a real glass has, and the composition may really crystallise or unmix. VASP then calculated the cells in r²SCAN+rVV10 at one k-point, without spin. A cell counts as relaxed if no force is over 0.15 eV/Å. A learned potential proposes how the ions follow a strain or a field, and directions in which it slides are pinned. That can leave one cell's modulus a fifth too high. The moduli are Voigt's averages, an upper bound. Neighbours are counted within 0.4 Å of the sum of their covalent radii but not across four-membered rings, and their means are over the atoms. The mean bond length averages each kind of bond's median. The formation energy is from the elements' crystals and molecules, whose runs had their own cutoff and k-meshes, with no correction. The electrons' responses are plain r²SCAN's. The spectrum is of independent electrons on a finer mesh, with the empty bands raised by HSE06's shift. Tauc's line is fitted where α is 100,000 to 400,000 per cm. The index is at 1550 nm, from that spectrum alone. The index leaves out the defects' absorption, below the Tauc gap or under 0.25 eV in r²SCAN. A nearly gapless cell's index can be a fifth from the others'.", "check_against_measurements": {"summary": "Against measurements on chalcogenide films and glasses, this method's mean error, and its root-mean-square error in a change, were: density 3% low and 4% (32 cases, and 1 with no value); Young's modulus 14% low and 20% (32 cases); index 7% high and 11% (18 cases); dielectric constant κ 4% high and 24% (8 cases, and 2 with no value); Tauc gap 22% low and 29% (27 cases). Over amorphous materials of all sorts, they were 1% high and 2% for 50 bond lengths, and 1% high and 13% for 53 coordination numbers. Between like materials the Tauc gap did no better than predicting no change. There were too few cases to judge dielectric constant κ. No formation energy or thermal conductivity was compared.", "properties": {"density": {"bar": "met", "least_change_taken_as_resolved": "10%"}, "Young's modulus": {"bar": "missed, with an error in a change of 20%, against a bar of 13% and 44% for predicting no change", "least_change_taken_as_resolved": "22%"}, "refractive index": {"bar": "missed, with an error in a change of 11%, against a bar of 3.5% and 22% for predicting no change", "least_change_taken_as_resolved": "13%"}, "mean bond length": {"bar": "missed, with an error in a change of 2.7% among films, against a bar of 2% and 22% for predicting no change", "least_change_taken_as_resolved": "4%"}, "mean coordination number": {"bar": "missed, with an error in a change of 13% (15% among films), against a bar of 10% and 69% for predicting no change", "least_change_taken_as_resolved": "17%"}}, "failed": {"Tauc gap, between like materials": "an error in a change of 29%, against a bar of 9% and 24% for predicting no change"}}, "atoms_in_the_cell": {"Ge": 29, "Te": 71}, "density_g_per_cm3": 5.49, "youngs_modulus_gpa": 21.733, "mean_coordination": 2.62, "mean_bond_length_angstrom": 2.678, "formation_energy_ev_per_atom": 0.064, "refractive_index": 4.611, "tauc_gap_ev": 0.537, "bulk_modulus_gpa": 16.825, "shear_modulus_gpa": 8.458, "electronic_dielectric_constant": 16.961, "hse06_gap_between_levels_at_gamma_ev": 0.625, "failures": [], "structure_from_the_learned_potential": {"cubic_cell_side_angstrom": 15.018, "positions_angstrom": {"Ge": [[13.895, 8.295, 13.378], [9.764, 12.142, 0.809], [1.904, 7.736, 0.691], [1.861, 11.449, 13.932], [6.581, 5.136, 7.337], [3.737, 3.407, 14.913], [5.528, 7.141, 1.514], [13.126, 2.836, 5.23], [13.619, 8.715, 9.774], [2.816, 12.766, 9.596], [2.516, 4.737, 7.6], [7.278, 14.617, 10.603], [8.643, 8.173, 10.074], [11.49, 8.996, 6.269], [9.486, 3.669, 0.671], [9.774, 1.98, 7.6], [1.808, 8.04, 6.53], [2.956, 4.177, 11.007], [10.182, 5.677, 6.735], [11.4, 6.841, 13.412], [13.718, 10.086, 5.985], [6.376, 11.564, 2.095], [3.935, 0.694, 8.568], [12.393, 13.7, 6.959], [9.86, 2.942, 12.049], [13.081, 12.471, 0.988], [6.646, 5.082, 9.898], [3.593, 0.754, 1.985], [9.085, 9.772, 0.905]], "Te": [[12.472, 14.635, 11.029], [7.553, 13.499, 0.799], [12.795, 10.42, 11.508], [11.636, 4.418, 1.887], [13.896, 0.382, 8.231], [10.462, 0.018, 5.731], [4.969, 9.989, 0.506], [3.047, 3.279, 2.449], [5.54, 0.297, 3.662], [9.96, 8.955, 12.459], [11.567, 7.654, 8.536], [8.058, 10.799, 9.587], [14.205, 1.667, 11.979], [11.058, 7.089, 4.591], [9.727, 1.186, 14.852], [6.205, 1.337, 7.458], [12.923, 2.835, 14.268], [4.837, 12.677, 3.924], [14.66, 4.759, 4.31], [5.399, 3.122, 11.036], [10.069, 0.678, 10.142], [0.474, 13.572, 13.153], [7.299, 5.962, 3.12], [2.523, 10.454, 5.359], [4.354, 12.124, 13.71], [0.206, 8.687, 4.356], [0.324, 9.836, 8.121], [9.819, 11.009, 6.234], [1.568, 10.38, 1.302], [11.409, 12.761, 13.947], [11.208, 11.928, 8.47], [8.331, 3.83, 5.8], [14.92, 1.023, 5.69], [9.127, 5.324, 13.716], [7.533, 8.885, 13.987], [7.086, 13.797, 8.005], [14.611, 6.564, 11.021], [3.293, 7.493, 13.46], [1.339, 9.375, 12.383], [4.398, 0.893, 14.54], [1.99, 2.509, 9.009], [1.562, 3.772, 13.408], [14.008, 12.564, 5.204], [12.04, 5.509, 11.004], [11.243, 12.511, 2.886], [6.239, 7.349, 11.089], [1.822, 13.891, 2.548], [3.213, 6.399, 9.444], [14.615, 14.839, 1.134], [7.895, 9.77, 3.233], [7.3, 3.425, 2.058], [5.37, 5.416, 14.436], [0.16, 2.919, 0.915], [3.149, 6.759, 2.73], [2.728, 13.837, 7.193], [14.666, 6.574, 0.491], [11.263, 2.065, 3.597], [7.621, 1.859, 13.15], [9.164, 4.461, 9.861], [11.971, 3.633, 7.492], [5.117, 8.41, 5.923], [4.446, 4.595, 5.835], [3.995, 10.426, 9.564], [7.588, 7.561, 6.998], [11.107, 8.215, 1.105], [7.856, 12.332, 11.888], [0.394, 12.469, 10.563], [4.979, 10.968, 7.012], [0.05, 5.46, 6.958], [13.664, 9.789, 0.952], [4.213, 14.586, 10.938]]}}, "structure_relaxed_by_dft": {"cubic_cell_side_angstrom": 15.004, "positions_angstrom": {"Ge": [[13.579, 8.59, 13.81], [9.63, 12.129, 0.43], [1.699, 7.738, 0.737], [2.055, 11.26, 13.731], [6.42, 5.082, 7.409], [3.65, 3.526, 15.003], [5.191, 7.204, 1.783], [13.064, 2.852, 5.2], [13.525, 8.647, 9.744], [2.797, 12.831, 9.825], [2.312, 4.878, 7.646], [7.436, 14.658, 10.489], [8.513, 8.11, 10.052], [11.396, 8.959, 6.242], [9.418, 3.918, 0.754], [9.606, 1.863, 7.468], [1.78, 8.209, 6.153], [3.099, 4.103, 11.007], [10.01, 5.573, 6.76], [10.994, 7.166, 13.586], [13.655, 10.03, 5.968], [6.458, 11.497, 2.428], [3.764, 0.754, 8.696], [12.439, 13.658, 6.751], [10.253, 2.446, 11.696], [12.866, 13.249, 0.284], [6.682, 4.84, 9.974], [4.377, 0.909, 2.198], [9.164, 9.713, 0.806]], "Te": [[12.715, 14.306, 10.736], [7.14, 13.008, 0.403], [12.602, 10.396, 11.444], [11.563, 4.591, 2.021], [14.031, 0.287, 8.012], [10.455, 14.967, 5.581], [4.836, 9.793, 1.142], [3.033, 3.148, 2.568], [6.666, 0.627, 3.48], [9.752, 9.218, 12.421], [11.382, 7.717, 8.553], [7.909, 10.641, 9.285], [13.929, 1.623, 11.613], [10.926, 7.017, 4.6], [9.517, 1.33, 0.387], [5.91, 1.555, 7.476], [12.896, 1.631, 14.232], [5.878, 13.158, 4.481], [14.342, 4.95, 4.291], [5.461, 3.098, 11.527], [10.165, 0.377, 9.847], [0.722, 13.477, 13.332], [7.363, 6.495, 3.061], [2.59, 10.62, 5.168], [4.575, 11.563, 12.842], [14.95, 8.67, 4.162], [0.292, 9.79, 8.066], [9.859, 11.071, 6.072], [1.422, 10.493, 1.224], [10.951, 12.89, 13.359], [11.309, 11.905, 8.321], [8.123, 3.854, 5.761], [0.012, 1.152, 5.529], [9.119, 5.199, 13.511], [7.414, 8.855, 14.082], [6.995, 14.062, 7.907], [14.555, 6.446, 10.878], [3.078, 7.551, 13.488], [0.923, 9.254, 12.465], [4.798, 1.206, 14.649], [1.849, 2.616, 9.064], [1.67, 3.629, 13.184], [13.919, 12.418, 4.993], [12.255, 5.427, 12.031], [11.031, 13.067, 2.334], [6.186, 7.126, 11.16], [3.056, 13.817, 3.03], [3.237, 6.407, 9.568], [0.659, 14.232, 1.475], [8.272, 9.813, 3.282], [7.147, 3.901, 2.111], [5.242, 5.665, 14.576], [0.073, 1.954, 0.926], [2.846, 6.693, 2.862], [2.754, 13.769, 7.353], [14.456, 6.577, 0.597], [11.275, 2.038, 3.477], [8.145, 1.36, 12.98], [9.222, 4.311, 9.888], [11.832, 3.484, 7.49], [5.224, 8.53, 5.805], [4.256, 4.569, 5.922], [4.115, 10.605, 10.222], [7.491, 7.541, 7.102], [11.047, 7.933, 1.16], [7.7, 12.199, 11.579], [0.372, 12.425, 10.712], [4.718, 11.019, 6.989], [14.884, 5.628, 6.91], [13.607, 10.464, 0.837], [4.073, 14.746, 11.089]]}}, "run_times": ["melt and quench on a learned NEP in LAMMPS, and an anneal on PET-MAD-S 1.6, 6 runs (100 atoms): 954 to 1,323 s each on 4 vCPUs (AMD EPYC).", "r²SCAN+rVV10 relaxation in VASP, 6 runs (100 atoms): 780 to 1,800 s each on 16 vCPUs (AMD EPYC, Intel Xeon).", "r²SCAN response to a field in VASP, with no result, 2 runs: 62 to 106 s each on 16 vCPUs (Intel Xeon).", "r²SCAN+rVV10 elastic constants in VASP, 6 runs (100 atoms): 850 to 1,568 s each on 16 vCPUs (AMD EPYC, Intel Xeon).", "HSE06 levels in VASP, 4 runs (100 atoms): 187 to 1,286 s each on 16 vCPUs (AMD EPYC, Intel Xeon).", "r²SCAN optical spectrum in VASP, 4 runs (100 atoms): 486 to 1,096 s each on 16 vCPUs (AMD EPYC, Intel Xeon).", "r²SCAN response to a field in VASP, 2 runs (100 atoms): 4,077 to 4,292 s each on 16 vCPUs (AMD EPYC).", "r²SCAN+rVV10 force constants in VASP, 2 runs (100 atoms): 515 to 1,008 s each on 16 vCPUs (AMD EPYC, Intel Xeon)."]}